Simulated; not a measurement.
{"formula": "SrYAuTe3", "space_group": "P2_1/m", "property": "electric field gradients and quadrupole couplings", "method": {"name": "r²SCAN+rVV10", "program": "dft", "known_error": "These runs use's own PAW data, which differ from the ground state's."}, "notes": ["The gradients are for atoms at rest. Vzz is the tensor's principal value of largest size. A coupling is the size of eQVzz/h, for the isotope's tabulated quadrupole moment Q (Stone, IAEA, INDC(NDS)-0833, 2021). A site's number counts its element's sites in the structure's order.", "Spin–orbit coupling is left out, which can move the gradients at and beside Au and Te. In our tests it moved some heavy elements' by next to nothing, and Bi's in Bi₂Se₃ by over half.", "The remaining notes are on the crystal's structure and ground state.", "Without spin–orbit coupling, a narrow gap in r²SCAN+rVV10 of a compound of Sb, Te, Hg or Tl can be too wide as well as too narrow.", "With spin–orbit coupling a gap in r²SCAN+rVV10 is usually too narrow, so it needn't be nearer the real one than the gap without."], "caution": "Some of these results are doubtful; see the notes after them.", "values": {"sites": {"Sr": {"Vzz_1e21_V_per_m2": -2.66, "asymmetry": 0.82, "isotope": "87Sr", "quadrupole_coupling_size_MHz": 19.6, "highest_NQR_line_MHz": 3.08}, "Y": {"Vzz_1e21_V_per_m2": -1.74, "asymmetry": 0.72}, "Au": {"Vzz_1e21_V_per_m2": 7.23, "asymmetry": 0.62, "Vzz_axis": "towards a neighbouring Te", "isotope": "197Au", "quadrupole_coupling_size_MHz": 95.6, "highest_NQR_line_MHz": 50.8}, "Te1": {"Vzz_1e21_V_per_m2": 28.2, "asymmetry": 0.15}, "Te2": {"Vzz_1e21_V_per_m2": -2.5, "asymmetry": 0.51}, "Te3": {"Vzz_1e21_V_per_m2": -29.7, "asymmetry": 1.0}}}, "structure": {"cell": {"a": 8.578, "b": 4.353, "c": 10.217, "beta": 104.07}, "sites": [["Sr", "2e", 0.2099, 0.25, 0.2756], ["Y", "2e", 0.6832, 0.25, 0.1679], ["Au", "2e", 0.0859, 0.25, 0.5896], ["Te", "2e", 0.076, 0.25, 0.8595], ["Te", "2e", 0.5748, 0.25, 0.8529], ["Te", "2e", 0.7264, 0.25, 0.4704]], "relaxed_in": "r²SCAN+rVV10", "starting_structure": "a calculated one from the Alexandria database"}, "ground_state": {"method": "r²SCAN+rVV10", "program": "dft", "energy_above_hull_meV_per_atom": 13, "magnetic_order": "none"}, "notes_on_the_results": {"notes": ["By Löwdin's projections in the DFT code, Au's d orbitals hold 9.77 electrons, and dxy + dx²−y² − (dxz + dyz)/2 − dz² is −0.01, with z along the axis of Vzz. These counts move charge from anions to cations, so they compare only between sites with like neighbours, and to about 0.03 electron. A positive imbalance makes Vzz more positive, but uneven p orbitals, which aren't counted, often outweigh it.", "The gradient at Au is less sure than the known error says. Those of linear gold(I) were 11 to 38% too small, and those of square-planar gold(III) up to 1.9 mm/s off, most of all where the measured one is near zero.", "Where the asymmetry is near 1, Vzz's sign and axis say little."]}, "run_times": {"this_property": ["r²SCAN+rVV10 single point with electric field gradients (12 atoms, 100 k-points): 42 s on 4 vCPUs (Intel Xeon).", "r²SCAN+rVV10 single point (12 atoms, 100 k-points): 14 s on 16 vCPUs (AMD EPYC).", "Together these used 6.5 vCPU-minutes."]}}